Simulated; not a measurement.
{"formula": "RbZr2Se6", "space_group": "Immm", "property": "plasma frequency and Fermi velocity", "method": {"name": "r²SCAN+rVV10", "program": "The DFT code and BoltzTraP2 26.3.1", "known_error": "In our tests on 28 metals, its plasma frequencies missed the measured ones by 13% in the median and were mostly too high, most of all in the magnets Fe and FeSn, at 1.7 and 2.6 times the measured."}, "notes": ["BoltzTraP2 interpolated the bands from 2715 irreducible k-points. The sums over the Fermi surface are at 300 K, without spin–orbit coupling. The plasma frequency is Drude's, unscreened. All electrons are taken to have one mean free path λ, which isn't calculated. Correlations that make electrons heavier are left out."], "caution": "Some of these results are doubtful; see the notes after them.", "values": {"plasma_frequency_eV": 4.35, "rms_fermi_velocity_1e5_m_per_s": 15.7, "resistivity_times_mean_free_path_1e-16_ohm_m2": 41.6, "lowest_plasma_frequency_eV": 0.09, "highest_plasma_frequency_eV": 7.52, "resistivity_times_mean_free_path_along_best_axis_1e-16_ohm_m2": 13.9, "resistivity_times_mean_free_path_along_worst_axis_1e-16_ohm_m2": null}, "structure": {"cell": {"a": 3.787, "b": 5.336, "c": 22.805}, "sites": [["Rb", "2a", 0, 0, 0], ["Zr", "4i", 0, 0, 0.1832], ["Se", "4j", 0.5, 0, 0.2698], ["Se", "8l", 0, 0.2519, 0.3853]], "relaxed_in": "r²SCAN+rVV10", "starting_structure": "a calculated one, made by putting other elements into a structure from the Materials Project or the Crystallography Open Database and relaxing it with the learned potential PET-OMat"}, "ground_state": {"method": "r²SCAN+rVV10", "program": "dft", "energy_above_hull_meV_per_atom": 0, "magnetic_order": "none"}, "notes_on_the_results": {"notes": ["The plasma frequency is 7.52 eV along b, 0.40 along a and 0.09 along c, with a root mean square of 4.35. On their own k-mesh, these sums have 0.075 states per eV and atom at the Fermi level.", "The resistivity times λ is 13.9 × 10⁻¹⁶ Ω m² along b, 2900 along a and 17000 along c, with a harmonic mean of 41.6. A product of over 999 isn't given as a value, since it is only rough, and the k-mesh's noise can make it far too low.", "A plasma frequency under 0.2 eV may be mostly the k-mesh's noise.", "Its free electrons move almost only along one direction. Such a metal often opens a gap by a Peierls distortion, which needs a larger cell or less symmetry than the relaxation allows."]}, "run_times": {"this_property": ["r²SCAN+rVV10 single point with band energies, 10 runs (9 atoms, 192 k-points): from 8 s (bands at 67 k-points) to 71 s (bands at 320 k-points) on 16 vCPUs, summing to 5.0 min.", "BoltzTraP2, band interpolation and Boltzmann transport, 5 runs (9 atoms, 2 bands): from 2 s (67 irreducible k-points) to 48 s (2,715 irreducible k-points) on 4 vCPUs (AMD EPYC), summing to 61 s.", "Together these used 84 vCPU-minutes."]}}